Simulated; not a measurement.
{"formula": "RbZnBe3F9", "space_group": "P-6c2", "property": "lattice thermal conductivity", "of": {"temperature_K": 600}, "method": {"name": "the phonons' Boltzmann equation with three-phonon, four-phonon and isotope scattering, and wave-like tunnelling between branches, on forces from r²SCAN", "program": "The DFT code, phono3py 4.13 and FourPhonon 1.3, with our own scripts for the force constants", "known_error": "In our tests near 300 K, some in PBEsol, crystals that were too anharmonic for this method or had imaginary modes came out at 0.3 to 4 times the measured value."}, "notes": ["The crystal is taken as perfectly ordered, and any mixing of its elements on one kind of site, as in a solid solution, would usually lower the conductivity, and greatly if their masses differ widely.", "An element's sites are numbered in the order in which the structure lists them.", "Wavevectors q are in the reciprocal axes of the conventional cell.", "The remaining notes are on the crystal's structure and ground state.", "The gap of a halide in r²SCAN is typically 25 to 35% too narrow, by our tests."], "caution": "Some of these results are doubtful; see the notes after them.", "values": {"conductivity_W_per_m_K": null}, "structure": {"cell": {"a": 6.675, "c": 9.674}, "sites": [["Rb", "2a", 0, 0, 0], ["Zn", "2c", "1/3", "2/3", 0], ["Be", "6k", 0.4561, 0.0559, 0.25], ["F", "6k", 0.4249, 0.2766, 0.25], ["F", "12l", 0.0817, 0.4213, 0.1192]], "relaxed_in": "r²SCAN", "starting_structure": "a calculated one from the Materials Project"}, "ground_state": {"method": "r²SCAN", "program": "dft", "energy_above_hull_meV_per_atom": 0, "magnetic_order": "none"}, "notes_on_the_results": {"notes": ["The conductivity isn't settled, since at 600 K the calculated widths of its phonons are on average 16.6% of their frequencies, counting none as over 100%, and we trust this perturbation theory only up to 8%. Without four-phonon scattering, whose calculated rates are unsure once they are so high, the mean width would be 8.1%. The fitted force constants give no imaginary phonon.", "The solution itself came to 0.97 W/(m K), as a mean over directions. That and the figures below may be far off, and count as no values. In our tests, crystals that were too anharmonic mostly came out at 0.4 to 0.9 times their measured conductivities, but CuI at 4 times. The force constants were fitted to the forces in 50 randomly displaced supercells, with Born charges found by perturbation theory with r²SCAN.", "By direction, the solution came to 0.89 W/(m K) in the plane of a and b, and 1.12 along c.", "The heat capacity is 2.83 MJ/(m³ K). In displacements as large as classical thermal motion's, the cubic forces are 29% of the harmonic ones. The strongest bonds set that figure, which says little of a loosely held atom. Over all the modes, most of which carry little heat, the phonons' widths are on average 16.6% of their frequencies, and would be 8.1% without four-phonon scattering. Four-phonon collisions make 37% of the scattering of those that carry the heat.", "Half of the heat is carried by phonons below 54 cm⁻¹, and nine tenths below 505, in a spectrum that reaches 992 and whose widest gap runs from 519 to 590. Half is carried by free paths of over 0.94 nm, in modes that hold 1.5% of the heat capacity. Half is carried by phonons that are faster than 2.1 km/s, and half by those that live longer than 0.54 ps. These medians follow whichever modes still carry the heat, so more scattering can raise them.", "By frequency, in steps of 100 cm⁻¹ from zero, the shares of the heat are 64, 12, 6, 4, 3, 1, 0, 3 and 3%, with 4% above 900. By branch, counted from the lowest at each wavevector, the first 6 carry 19, 18, 11, 2, 2 and 1%, and the other 78 together 46%.", "These are the 8 modes with the largest shares of the heat on this mesh of 245 wavevectors, each with its number of equivalent wavevectors, its frequency, speed and lifetime, and their joint share: branch 1 at q = (1/7, 0, 1/5), ×12, 28 cm⁻¹, 2.3 km/s, 4.9 ps, 8.1%; branch 2 at q = (1/7, 0, 0), ×6, 23 cm⁻¹, 2.6 km/s, 4.9 ps, 6.0%; branch 2 at q = (1/7, 0, 1/5), ×12, 29 cm⁻¹, 2.4 km/s, 2.5 ps, 4.4%; branch 1 at q = (1/7, 0, 0), ×6, 21 cm⁻¹, 2.4 km/s, 3.7 ps, 3.7%; branch 3 at q = (1/7, 0, 0), ×6, 42 cm⁻¹, 4.9 km/s, 0.71 ps, 3.2%; branch 3 at q = (0, 0, 1/5), ×2, 35 cm⁻¹, 4.6 km/s, 2.2 ps, 2.7%; branch 2 at q = (0, 0, 1/5), ×2, 19 cm⁻¹, 2.9 km/s, 4.9 ps, 2.2%; branch 1 at q = (0, 0, 1/5), ×2, 19 cm⁻¹, 2.9 km/s, 4.9 ps, 2.2%. The modes nearest Γ also stand for the longer waves that the mesh misses, so their shares, and those of the lowest frequencies, depend on the mesh. The four-phonon rates are sampled at random, so the lifetime and share of a mode that is scattered mostly that way can be far off.", "It would be 25% higher without four-phonon scattering, the same with one isotope of each element, and the same by relaxation times, which treat every collision as resisting the flow. Tunnelling between modes gives 71% of it, or 0.69 W/(m K), which is left out of the shares of the heat above. Our own correction for the longest sound waves, which phono3py's mesh samples poorly, gives 4% of the conductivity. In grains of 100 nm, whose walls scatter every phonon, it is 0.95 W/(m K), or 98% as much. That includes 0.69 W/(m K) of tunnelling, which was calculated again with the walls' scattering added to the modes' widths. Of the heat in those grains, tunnelling aside, half is carried below 58 cm⁻¹ and nine tenths below 606, and the lowest three branches carry 45%. With tunnelling, the conductivity within such a grain is 0.88 W/(m K) along a, 0.88 along b and 1.11 along c. Tunnelling isn't calculated again for the mean values without four-phonon scattering and with one isotope of each element, but is held at 0.69 W/(m K).", "By the fitted force constants, the lowest optical mode at Γ is 53 cm⁻¹, moving the atoms mostly along c, with 85% of its kinetic energy on Rb; and the lowest mode of the waves that double the cell, at M, is 16 cm⁻¹, with 51% of its kinetic energy on Rb and 45% on F (39% on F2). Under 40 cm⁻¹ the fit can be off by tens of cm⁻¹, and can hide a weak instability. A mode can be low because its atoms are heavy, so these shares needn't show which atom is held most loosely.", "At 600 K its phonons are strongly damped. Heat then also shifts their frequencies, which is left out, and can change the value by a third or more. The widths and the four-phonon share may be too high, and the conductivity too low, since the crystal has stiff bonds, with phonons up to 992 cm⁻¹, and where such bonds swing, as in a molecular ion, this method can overstate four-phonon scattering.", "A separate calculation of its harmonic spectrum, by frozen waves, found no imaginary mode at its own wavevectors."]}, "run_times": {"this_property": ["Drawing of randomly displaced supercells: 2 s on 4 vCPUs (AMD EPYC).", "r²SCAN single point, 50 runs: from 6 s (84 atoms, 4 k-points) to 35 s (140 atoms, 6 k-points) on 16 vCPUs (AMD EPYC), summing to 12 min.", "r²SCAN single point, 4 runs: from 15 s (84 atoms, 2 k-points) to 36 s (112 atoms, 1 k-point) on 4 vCPUs, summing to 83 s.", "r²SCAN DFPT permittivity and Born charges with their ground state (28 atoms, 48 k-points, further k-points of its own for the field's response): 19 s on 16 vCPUs (AMD EPYC).", "phono3py and FourPhonon, phonon Boltzmann transport with three-phonon scattering and randomly sampled four-phonon processes, after a fit of force constants to given forces (28 atoms, 245 three-phonon q-points): 4.0 min on 16 vCPUs (AMD EPYC).", "Together these used 4.5 vCPU-hours."]}}